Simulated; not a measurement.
{"formula": "Zr2Au3Al4", "space_group": "Cmce", "property": "electric field gradients and quadrupole couplings", "method": {"name": "r²SCAN", "program": "dft", "known_error": "These runs use's own PAW data, which differ from the ground state's."}, "notes": ["The gradients are for atoms at rest. Vzz is the tensor's principal value of largest size. A coupling is the size of eQVzz/h, for the isotope's tabulated quadrupole moment Q (Stone, IAEA, INDC(NDS)-0833, 2021). A site's number counts its element's sites in the structure's order.", "Spin–orbit coupling is left out, which can move the gradients at and beside Au. In our tests it moved some heavy elements' by next to nothing, and Bi's in Bi₂Se₃ by over half."], "caution": "Some of these results are doubtful; see the notes after them.", "structure": {"cell": {"a": 5.63, "b": 15.092, "c": 7.451}, "sites": [["Zr", "8f", 0, 0.0941, 0.3962], ["Au", "4a", 0, 0, 0], ["Au", "8e", 0.25, 0.2608, 0.25], ["Al", "8e", 0.25, 0.4325, 0.25], ["Al", "8f", 0, 0.1729, 0.0183]], "relaxed_in": "r²SCAN", "starting_structure": "a calculated one from the Alexandria database"}, "values": {"sites": {"Zr": {"Vzz_1e21_V_per_m2": 8.05, "asymmetry": 0.77, "isotope": "91Zr", "quadrupole_coupling_size_MHz": 34.3, "highest_NQR_line_MHz": 9.41}, "Au1": {"Vzz_1e21_V_per_m2": 1.39, "asymmetry": 0.98, "isotope": "197Au", "quadrupole_coupling_size_MHz": 18.3, "highest_NQR_line_MHz": 10.5}, "Au2": {"Vzz_1e21_V_per_m2": 16.4, "asymmetry": 0.98, "isotope": "197Au", "quadrupole_coupling_size_MHz": 217, "highest_NQR_line_MHz": 125}, "Al1": {"Vzz_1e21_V_per_m2": 1.3, "asymmetry": 0.72, "isotope": "27Al", "quadrupole_coupling_size_MHz": 4.62, "highest_NQR_line_MHz": 1.28}, "Al2": {"Vzz_1e21_V_per_m2": 0.68, "asymmetry": 0.0, "isotope": "27Al", "quadrupole_coupling_size_MHz": 2.39, "highest_NQR_line_MHz": 0.718}}}, "ground_state": {"method": "r²SCAN", "program": "dft", "energy_above_hull_meV_per_atom": 5, "magnetic_order": "none"}, "notes_on_the_results": {"notes": ["At Au1, a coarser mesh of k-points changes the gradient by 19%.", "By Löwdin's projections in the DFT code, Au1's d orbitals hold 9.49 electrons, and dxy + dx²−y² − (dxz + dyz)/2 − dz² is +0.02, with z along the axis of Vzz; Au2's d orbitals hold 9.56 electrons, and dxy + dx²−y² − (dxz + dyz)/2 − dz² is −0.03, with z along the axis of Vzz. These counts move charge from anions to cations, so they compare only between sites with like neighbours, and to about 0.03 electron. A positive imbalance makes Vzz more positive, but uneven p orbitals, which aren't counted, often outweigh it.", "The gradient at Au1 and Au2 is less sure than the known error says. Those of linear gold(I) were 11 to 38% too small, and those of square-planar gold(III) up to 1.9 mm/s off, most of all where the measured one is near zero.", "At Zr, Al1 and Al2, a coarser mesh of k-points may change the gradient by up to a quarter, or by 0.04 × 10²¹ V/m² where it is small.", "Where the asymmetry is near 1, Vzz's sign and axis say little."]}, "run_times": {"this_property": ["r²SCAN single point with electric field gradients (18 atoms, 672 k-points): 86 s on 4 vCPUs (Intel Xeon).", "r²SCAN single point with electric field gradients on a coarser k-mesh as a check (18 atoms, 320 k-points): 84 s on 4 vCPUs (Intel Xeon).", "r²SCAN single point (18 atoms, 320 k-points): 20 s on 16 vCPUs (AMD EPYC).", "Together these used 17 vCPU-minutes."]}}